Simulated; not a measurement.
{"formula": "Ca6Ag16N", "space_group": "Im-3m", "property": "surface energy and work function", "of": {"face": "(1 0 0)", "termination": "half a plane of Ca2Ag4, with 4 Ag at 0.93 Å beneath it as cut"}, "method": {"name": "r²SCAN on a slab", "program": "dft", "known_error": "In our r²SCAN tests, work functions were 0.2 eV too low on average and up to 0.7 (37 faces of 16 crystals), and five elements' mean surface energies within 21% of measurement; compounds' are untested."}, "notes": ["The surface stress is rough: in our test on one face of a metal, it went from 0.8 to 1.9 N/m with the mesh and the thickness.", "The cut leaves half of one plane on each side, and a face that ends in a whole plane can have very different values.", "The cut breaks 20.9 Ag–Ag (2.79 to 2.84 Å), 20.9 Ca–Ag (3.46 to 3.51 Å) and 2.1 Ca–N (2.50 Å) bonds per nm², for the two new faces together.", "The slab is bare and stoichiometric. A learned potential (PET-OMat) chose its cut and starting positions, from which r²SCAN relaxed it. A reconstruction may have been missed, and no other thickness was tried."], "structure": {"cell": {"a": 9.782}, "sites": [["Ca", "12e", 0.2553, 0, 0], ["Ag", "8c", 0.25, 0.25, 0.25], ["Ag", "24h", 0, 0.3467, 0.3467], ["N", "2a", 0, 0, 0]], "relaxed_in": "r²SCAN", "starting_structure": "a measured one from the Crystallography Open Database", "slab": {"atoms": 69, "thickness_A": 14.7, "surface_cell": {"a": 9.78, "b": 9.78, "gamma": 90.0}}}, "values": {"surface_energy_J_per_m2": 0.94, "work_function_eV": 3.4, "tensile_surface_stress_averaged_over_directions_N_per_m": 1.0, "outer_atoms_move_out_from_slab_middle_A": {"Ca": -0.13, "Ag": -0.09}}, "ground_state": {"method": "r²SCAN", "program": "dft", "energy_above_hull_meV_per_atom": 0, "magnetic_order": "none"}, "notes_on_the_results": {"notes": ["Another cut of this face gives 0.83 J/m², as the mean of its two sides.", "Another cut of this face gives 0.86 J/m², as the mean of its two sides."]}, "run_times": {"this_property": ["The learned potential PET-OMat, first guess at the structure, which DFT may not use (23 atoms): 10 s on 4 vCPUs (AMD EPYC).", "The learned potential PET-OMat, screening and relaxations of candidate slabs, 4 runs: from 37 s (at most 112 atoms, 1 face) to 2.3 min (at most 112 atoms, 6 faces) on 16 vCPUs, summing to 4.6 min.", "r²SCAN relaxation in a fixed cell, 9 runs (cell with vacuum, 4 steps): from 54 s (46 atoms, 25 k-points) to 4.1 min (69 atoms, 15 k-points) on 16 vCPUs (AMD EPYC), summing to 18 min.", "r²SCAN single point, 12 runs: from 60 s (23 atoms, 504 k-points) to 4.2 min (69 atoms, 28 k-points, cell with vacuum) on 16 vCPUs (AMD EPYC), summing to 29 min.", "Together these used 14 vCPU-hours.", "These runs were for 9 cuts of its faces together."]}}